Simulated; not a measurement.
{"formula": "Ba2TeF2", "space_group": "I4/mmm", "property": "Seebeck coefficient against doping and temperature", "of": {"carriers": "holes"}, "method": {"name": "Boltzmann equation at a constant relaxation time, on r²SCAN's bands with spin–orbit coupling and without rVV10", "program": "The DFT code and BoltzTraP2 26.3.1", "known_error": "In our only tests with gaps over 1 eV in r²SCAN, on three oxides and TiCoSb, whose gaps reach 2.2 eV, it fell short of all 14 measured coefficients, typically by a third."}, "notes": ["BoltzTraP2 interpolated the bands from 292 k-points that symmetry leaves distinct, and misses further points near the edges by about 1 meV.", "Each mass is that of one parabolic band with as many holes and the same conductivity or Seebeck coefficient.", "While one sign of carrier conducts, the coefficient depends on how the relaxation time changes with energy, and not on its length. The second set of values has scattering in proportion to the density of states, which in doped crystals missed measurements by more, nearly always falling short, and sometimes had the wrong sign.", "Doping only moves the Fermi level in the static crystal's bands, which is crude at 10²¹ per cm³. Phonon drag and polarons are left out, and whether the crystal can be so doped or so heated isn't calculated.", "The remaining notes are on the crystal's structure and ground state.", "The gap in r²SCAN+rVV10 is typically 20 to 30% too narrow, by our tests.", "With spin–orbit coupling a gap in r²SCAN+rVV10 is usually too narrow, so it needn't be nearer the real one than the gap without."], "caution": "Some of these results are doubtful; see the notes after them.", "structure": {"cell": {"a": 4.364, "c": 13.847}, "sites": [["Ba", "4e", 0, 0, 0.3568], ["Te", "2a", 0, 0, 0], ["F", "4d", 0, 0.5, 0.25]], "relaxed_in": "r²SCAN+rVV10", "starting_structure": "a calculated one from the Alexandria database"}, "values": {"net_doping_per_cm3": [1e+18, 1e+19, 1e+20, 1e+21], "seebeck_coefficient_microvolt_per_K": {"300 K": [548, 350, 160, 99], "600 K": [667, 470, 281, 148], "900 K": [744, 546, 351, 178]}, "seebeck_coefficient_with_scattering_by_density_of_states_microvolt_per_K": {"300 K": [517, 319, 127, 5], "600 K": [593, 395, 201, 74], "900 K": [663, 465, 272, 125]}, "seebeck_coefficient_by_axis_microvolt_per_K": {"a": {"300 K": [548, 350, 160, 98], "600 K": [667, 469, 281, 148], "900 K": [744, 546, 351, 178]}, "c": {"300 K": [488, 294, 151, 126], "600 K": [706, 510, 329, 133], "900 K": [751, 553, 356, 150]}}, "conductivity_over_relaxation_time_1e18_per_ohm_m_s": {"300 K": [0.033, 0.33, 3.1, 23], "600 K": [0.028, 0.28, 2.7, 23], "900 K": [0.025, 0.25, 2.4, 23]}, "conductivity_over_relaxation_time_by_axis_1e18_per_ohm_m_s": {"a": {"300 K": [0.05, 0.5, 4.7, 35], "600 K": [0.042, 0.42, 4.0, 35], "900 K": [0.037, 0.37, 3.7, 34]}, "c": {"300 K": [8.9e-05, 0.00084, 0.0054, 0.13], "600 K": [7.5e-05, 0.00074, 0.0074, 0.095], "900 K": [7.5e-05, 0.00075, 0.0076, 0.076]}}, "fermi_level_below_the_valence_band_top_eV": {"300 K": [-0.11, -0.05, 0.03, 0.18], "600 K": [-0.27, -0.15, -0.03, 0.15], "900 K": [-0.47, -0.29, -0.1, 0.11]}, "conductivity_mass_in_electron_masses": {"300 K": [0.84, 0.85, 0.9, 1.2], "600 K": [1.0, 1.0, 1.0, 1.2], "900 K": [1.1, 1.1, 1.2, 1.2]}, "seebeck_mass_in_electron_masses": {"300 K": [1.5, 1.5, 1.4, 3.5], "600 K": [1.9, 1.9, 2.0, 3.0], "900 K": [2.3, 2.3, 2.4, 2.6]}, "highest_power_factor_over_relaxation_time_1e10_W_per_m_K2_s": {"300 K": 23, "600 K": 51, "900 K": 72}, "doping_at_that_power_factor_per_cm3": {"300 K": 1e+21, "600 K": 1e+21, "900 K": 1e+21}, "seebeck_coefficient_at_that_power_factor_microvolt_per_K": {"300 K": 99, "600 K": 148, "900 K": 178}, "with_a_coefficient_of_at_least_100_microvolt_per_K": {"highest_power_factor_over_relaxation_time_1e10_W_per_m_K2_s": {"300 K": 8.0}, "doping_at_that_power_factor_per_cm3": {"300 K": 1e+20}, "seebeck_coefficient_at_that_power_factor_microvolt_per_K": {"300 K": 162}}, "gap_of_these_bands_eV": 2.47}, "ground_state": {"method": "r²SCAN+rVV10", "program": "dft", "energy_above_hull_meV_per_atom": 0, "magnetic_order": "none"}, "notes_on_the_results": {"notes": ["The bands have a gap of 2.47 eV, against a gap of 2.72 eV without spin–orbit coupling.", "Within 0.3 eV of their top, the valence bands have maxima at Γ (one valley).", "The values without an axis are for grains of all orientations side by side. It can conduct under 5% as well along c as it does at best, so the coefficient there is of little use.", "The highest power factor is sought among the dopings of 10¹⁷ to 10²¹ per cm³ that give the coefficient the carriers' own sign, and leave the Fermi level within 0.5 eV of the gap. At 300, 600 and 900 K it is still rising at one of those limits. At 300 K its coefficient is under 100 μV/K in size, so the carriers' own conduction of heat would leave a poor thermoelectric."]}, "run_times": {"this_property": ["r²SCAN single point, 2 runs (5 atoms): 5 s (64 k-points) and 7 s (288 k-points) on 4 vCPUs (AMD EPYC).", "r²SCAN single point with band energies, 4 runs (5 atoms, 64 k-points): from 5 s (bands at 13 k-points) to 7 s (bands at 55 k-points) on 4 vCPUs (AMD EPYC), summing to 22 s.", "r²SCAN+SOC single point with band energies (5 atoms, 64 k-points, bands at 38 k-points): 12 s on 4 vCPUs (AMD EPYC).", "r²SCAN+SOC single point with band energies, 2 runs (5 atoms, 64 k-points): 12 s (bands at 162 k-points) and 14 s (bands at 124 k-points) on 16 vCPUs (AMD EPYC).", "BoltzTraP2, band interpolation and Boltzmann transport (5 atoms, 4 bands, 292 irreducible k-points): 5 s on 4 vCPUs (Intel Xeon).", "BoltzTraP2, band interpolation and search for valleys (5 atoms, 4 bands, 292 irreducible k-points): 3 s on 4 vCPUs (Intel Xeon).", "Together these used 11 vCPU-minutes."]}}